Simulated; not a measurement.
{"material": "amorphous Nb₁₉Ti₁₂Ta₆Te₆₃ oxide", "family": "optical oxide films and glasses", "design": {"base": "Te", "second": "Ti", "second_percent": 12, "third": "Ta", "third_percent": 6, "fourth": "Nb", "fourth_percent": 19}, "nominal_atomic_percent": {"Nb": 6.08, "O": 68.0, "Ta": 1.92, "Te": 20.16, "Ti": 3.84}, "method": "One cell of this glass, which learned potentials quenched from the melt and DFT then relaxed. One cell's values scatter about the glass's. Springs kept the hot anions from pairing. So fast a quench leaves more disorder than a real glass has, and the composition may really crystallise or unmix. VASP then calculated the cells in r²SCAN+rVV10 at one k-point, without spin. A cell counts as relaxed if no force is over 0.15 eV/Å. A learned potential proposes how the ions follow a strain or a field, and directions in which it slides are pinned. That can leave one cell's modulus a fifth too high. The moduli are Voigt's averages, an upper bound. Neighbours are counted within 1.32 times the cation's usual distance to its three nearest anions, and their means are over the cations. The mean bond length averages each kind of bond's median. The formation energy is from the elements' crystals and molecules, whose runs had their own cutoff and k-meshes, with no correction. The electrons' responses are plain r²SCAN's. The spectrum is of independent electrons on a finer mesh, with the empty bands raised by HSE06's shift. Tauc's line is fitted where α is 30,000 to 200,000 per cm, and no gap is given where it ends well below the cells' lowest transitions. The index is at 633 nm, from ε∞ in a finite field, with that spectrum's dispersion.", "check_against_measurements": {"summary": "Against measurements on dense films and bulk glasses of oxides and oxynitrides, this method's mean error, and its root-mean-square error in a change, were: density 1% low and 5% (45 cases); Young's modulus 18% low and 21% (29 cases); index 1% high and 3% (34 cases); dielectric constant κ 3% low and 37% (76 cases); Tauc gap 13% low and 23% (31 cases, and 1 with no value). Over amorphous materials of all sorts, they were 1% high and 2% for 50 bond lengths, and 1% high and 13% for 53 coordination numbers. No formation energy or thermal conductivity was compared.", "properties": {"density": {"bar": "met", "least_change_taken_as_resolved": "12%"}, "Young's modulus": {"bar": "missed, with an error in a change of 21% (23% among films), against a bar of 11% and 64% for predicting no change", "least_change_taken_as_resolved": "26%"}, "refractive index": {"bar": "missed, with an error in a change of 4.1% among films, against a bar of 3.5% and 19% for predicting no change", "least_change_taken_as_resolved": "7%"}, "dielectric constant κ": {"bar": "missed, with an error in a change of 37% (45% among films), against a bar of 15% and 90% for predicting no change", "least_change_taken_as_resolved": "57%"}, "Tauc gap": {"bar": "missed, with an error in a change of 23%, against a bar of 9% and 39% for predicting no change", "least_change_taken_as_resolved": "26%"}, "mean bond length": {"bar": "missed, with an error in a change of 2.7% among films, against a bar of 2% and 22% for predicting no change", "least_change_taken_as_resolved": "4%"}, "mean coordination number": {"bar": "missed, with an error in a change of 13% (15% among films), against a bar of 10% and 69% for predicting no change", "least_change_taken_as_resolved": "17%"}}}, "atoms_in_the_cell": {"Nb": 6, "O": 68, "Ta": 2, "Te": 20, "Ti": 4}, "density_g_per_cm3": 5.442, "youngs_modulus_gpa": 65.816, "mean_coordination": 4.75, "mean_bond_length_angstrom": 1.964, "formation_energy_ev_per_atom": -1.861, "bulk_modulus_gpa": 44.855, "shear_modulus_gpa": 26.212, "failures": [], "structure_from_the_learned_potential": {"cubic_cell_side_angstrom": 11.243, "positions_angstrom": {"Nb": [[4.43, 6.503, 9.697], [2.228, 8.568, 8.245], [7.877, 10.333, 6.485], [5.812, 9.568, 9.467], [5.674, 1.591, 2.052], [4.203, 7.628, 2.008]], "O": [[0.146, 1.58, 6.318], [1.271, 6.525, 0.467], [5.988, 8.566, 2.426], [4.391, 0.467, 0.99], [4.557, 1.194, 3.582], [2.418, 6.917, 9.129], [0.699, 2.208, 3.642], [1.109, 1.185, 9.067], [0.138, 4.026, 1.691], [6.999, 11.055, 2.917], [7.686, 4.421, 1.072], [9.018, 8.823, 10.455], [2.489, 7.015, 2.794], [4.858, 3.087, 1.505], [8.926, 10.803, 4.985], [3.935, 7.091, 0.26], [6.77, 5.383, 4.419], [8.818, 8.962, 2.443], [4.864, 11.125, 9.38], [9.636, 2.445, 0.653], [0.504, 8.424, 7.087], [9.106, 4.194, 3.405], [11.204, 6.064, 9.337], [1.783, 9.334, 4.44], [6.871, 2.731, 3.183], [2.758, 4.669, 1.555], [5.825, 5.468, 10.666], [8.914, 10.861, 1.045], [6.492, 7.331, 8.923], [6.565, 9.65, 7.765], [7.522, 2.53, 9.718], [0.082, 9.006, 0.893], [10.723, 6.691, 2.462], [7.159, 10.69, 10.596], [7.229, 1.664, 0.866], [3.791, 1.685, 7.676], [4.177, 8.521, 9.18], [5.124, 5.982, 2.511], [3.472, 9.383, 1.83], [0.493, 3.687, 7.959], [2.508, 3.086, 5.539], [9.66, 10.165, 7.689], [4.242, 8.032, 4.225], [2.488, 10.436, 8.376], [2.078, 5.351, 7.086], [6.146, 8.6, 11.102], [6.169, 0.252, 5.763], [4.758, 6.058, 7.678], [3.124, 8.333, 6.642], [2.127, 10.608, 11.141], [5.226, 2.861, 5.664], [0.567, 8.668, 9.692], [6.99, 9.087, 5.034], [9.475, 5.935, 5.324], [1.387, 3.875, 10.439], [8.015, 0.732, 7.604], [10.454, 8.228, 4.692], [3.5, 4.879, 9.548], [9.072, 3.229, 7.42], [9.445, 1.545, 2.899], [4.102, 5.393, 5.167], [7.929, 7.058, 0.914], [1.984, 2.069, 1.173], [7.391, 5.346, 7.091], [8.486, 8.255, 6.685], [1.267, 4.974, 4.025], [0.2, 0.453, 1.216], [10.869, 10.557, 3.316]], "Ta": [[1.12, 5.525, 2.216], [7.876, 9.101, 0.588]], "Te": [[8.336, 4.477, 5.239], [0.157, 10.483, 10.971], [9.96, 8.316, 7.94], [7.682, 5.641, 10.919], [9.252, 7.304, 3.481], [8.508, 1.02, 10.85], [4.473, 1.147, 5.6], [6.407, 6.948, 7.041], [3.108, 0.843, 9.204], [0.029, 9.954, 5.025], [2.72, 11.149, 1.698], [11.007, 7.296, 10.955], [0.668, 3.394, 5.129], [3.64, 4.349, 6.77], [2.547, 7.552, 4.874], [10.89, 2.007, 8.091], [7.388, 2.511, 7.837], [5.759, 9.839, 3.846], [5.183, 4.53, 3.689], [2.978, 3.389, 0.182]], "Ti": [[1.419, 5.051, 8.986], [0.005, 2.177, 1.874], [8.386, 3.091, 2.155], [9.05, 11.04, 3.014]]}}, "structure_relaxed_by_dft": {"cubic_cell_side_angstrom": 11.318, "positions_angstrom": {"Nb": [[4.45, 6.527, 9.795], [2.241, 8.611, 8.346], [7.936, 10.403, 6.486], [5.885, 9.583, 9.515], [5.714, 1.602, 2.069], [4.185, 7.636, 2.076]], "O": [[0.17, 1.647, 6.366], [1.265, 6.584, 0.474], [5.967, 8.566, 2.496], [4.426, 0.418, 1.035], [4.632, 1.181, 3.62], [2.46, 6.961, 9.234], [0.661, 2.259, 3.659], [1.239, 1.254, 9.042], [0.111, 4.068, 1.701], [7.028, 11.075, 2.915], [7.718, 4.483, 1.127], [9.122, 8.908, 10.536], [2.456, 7.056, 2.824], [4.845, 3.068, 1.537], [9.028, 10.831, 4.966], [4.013, 7.163, 0.293], [6.796, 5.392, 4.469], [8.897, 9.017, 2.451], [4.916, 11.125, 9.375], [9.668, 2.488, 0.7], [0.489, 8.491, 7.138], [9.139, 4.201, 3.458], [0.002, 6.126, 9.411], [1.769, 9.417, 4.477], [6.912, 2.722, 3.192], [2.731, 4.709, 1.563], [5.878, 5.527, 10.762], [8.938, 10.95, 1.067], [6.517, 7.379, 8.983], [6.754, 9.708, 7.862], [7.498, 2.403, 9.743], [0.112, 9.097, 0.863], [10.748, 6.723, 2.449], [7.242, 10.78, 10.652], [7.273, 1.686, 0.86], [3.88, 1.631, 7.7], [4.222, 8.543, 9.221], [5.084, 5.993, 2.598], [3.475, 9.432, 1.902], [0.545, 3.722, 8.037], [2.472, 3.158, 5.561], [9.71, 10.249, 7.722], [4.198, 8.085, 4.295], [2.508, 10.478, 8.488], [2.124, 5.421, 7.165], [6.222, 8.698, 11.183], [6.217, 0.253, 5.813], [4.796, 6.051, 7.76], [3.084, 8.37, 6.699], [2.163, 10.693, 11.252], [5.229, 2.859, 5.69], [0.62, 8.711, 9.751], [7.005, 9.171, 5.072], [9.519, 5.976, 5.343], [1.382, 3.938, 10.538], [8.128, 0.771, 7.517], [10.593, 8.286, 4.606], [3.52, 4.916, 9.655], [9.157, 3.259, 7.56], [9.471, 1.557, 2.931], [4.137, 5.393, 5.224], [7.986, 7.127, 0.911], [1.95, 2.112, 1.199], [7.415, 5.388, 7.142], [8.659, 8.352, 6.577], [1.216, 5.01, 4.033], [0.128, 0.501, 1.136], [10.974, 10.67, 3.295]], "Ta": [[1.095, 5.586, 2.227], [7.969, 9.181, 0.576]], "Te": [[8.391, 4.527, 5.269], [0.209, 10.573, 11.031], [10.016, 8.397, 7.918], [7.728, 5.681, 11.04], [9.314, 7.375, 3.487], [8.54, 1.019, 10.925], [4.531, 1.128, 5.623], [6.391, 6.947, 7.114], [3.197, 0.819, 9.234], [11.307, 10.034, 5.004], [2.768, 11.176, 1.727], [11.112, 7.373, 10.993], [0.624, 3.434, 5.135], [3.606, 4.343, 6.793], [2.501, 7.655, 4.937], [11.035, 2.039, 8.153], [7.478, 2.509, 7.863], [5.79, 9.893, 3.853], [5.209, 4.542, 3.771], [2.949, 3.413, 0.216]], "Ti": [[1.44, 5.09, 9.066], [0.006, 2.224, 1.856], [8.439, 3.102, 2.178], [9.127, 11.119, 3.014]]}}, "run_times": ["melt and quench on the learned potential PET-MAD-S 1.6 (with VASP's single points, to correct its pressure), 6 runs (97 to 100 atoms): 4,026 to 7,383 s each on 4 vCPUs (AMD EPYC, Intel Xeon).", "r²SCAN+rVV10 relaxation in VASP, 6 runs (97 to 100 atoms): 568 to 5,213 s each on 16 vCPUs (AMD EPYC, Intel Xeon).", "r²SCAN response to a field in VASP, 4 runs (97 to 100 atoms): 1,946 to 3,088 s each on 16 vCPUs (AMD EPYC, Intel Xeon).", "r²SCAN+rVV10 force constants in VASP, 4 runs (97 to 100 atoms): 596 to 931 s each on 16 vCPUs (AMD EPYC, Intel Xeon).", "r²SCAN+rVV10 elastic constants in VASP, 5 runs (97 to 100 atoms): 922 to 1,087 s each on 16 vCPUs (AMD EPYC, Intel Xeon).", "HSE06 levels in VASP, 4 runs (97 to 100 atoms): 228 to 366 s each on 16 vCPUs (AMD EPYC, Intel Xeon).", "r²SCAN optical spectrum in VASP, 4 runs (97 to 100 atoms): 632 to 1,611 s each on 16 vCPUs (AMD EPYC, Intel Xeon).", "r²SCAN+rVV10 elastic constants in VASP, with no result: 1,402 s on 16 vCPUs (AMD EPYC)."]}